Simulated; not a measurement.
{"material": "amorphous Si₇₃Ca₂₇ oxide", "nominal_atomic_percent": {"Ca": 9.89, "O": 63.37, "Si": 26.74}, "how_its_cells_were_made": "The learned potential PET-MAD-S 1.6 cooled 6 melts of about 101 atoms (starting temperature 3500 to 4300 K) at 77 to 95 K/ps, with its pressure corrected to DFT's, to 45% of their starting temperature, and then to 300 K in a few ps. VASP, in r²SCAN+rVV10 without spin, then relaxed each glass's atoms and volume at 0 K. Springs kept the hot anions from pairing. So fast a quench leaves more disorder than a real glass has, and the composition may really crystallise or unmix.", "cell": "Number 2 of 6. One cell's values scatter about the glass's.", "atoms_in_the_cell": {"Ca": 10, "O": 64, "Si": 27}, "structure": {"method": "A learned potential's quench, last relaxed in r²SCAN+rVV10 by our DFT code.", "cubic_cell_side_angstrom": 11.321, "positions_angstrom": {"Ca": [[6.13, 9.56, 10.9], [0.06, 5.83, 1.49], [11.24, 5.6, 4.89], [10.43, 0.43, 3.83], [6.98, 1.79, 2.16], [2.75, 0.98, 7.43], [2.07, 9.33, 6.22], [9.95, 2.24, 7.65], [10.92, 9.17, 0.67], [2.69, 6.15, 9.19]], "O": [[5.71, 7.09, 6.54], [3.3, 11.09, 5.57], [5.35, 2.46, 0.24], [3.28, 0.83, 0.69], [7.65, 10.69, 7.37], [9.18, 2.2, 2.84], [8.32, 9.04, 0.34], [8.36, 7.02, 6.39], [9.51, 3.36, 9.54], [5.01, 1.21, 4.08], [10.49, 3.76, 6.05], [3.51, 4.93, 7.61], [7.73, 6.68, 1.32], [1.64, 7.58, 4.74], [3.91, 3.18, 5.65], [3.45, 7.66, 2.93], [1.09, 3.32, 1.51], [5.46, 9.32, 7.88], [10.19, 9.9, 7.52], [0.93, 2.41, 10.36], [6.1, 6.31, 3.28], [0.79, 0.01, 0.19], [5.32, 0.63, 7.47], [10.27, 4.81, 3.21], [7.04, 8.88, 2.6], [0.51, 9.96, 4.47], [8.68, 9.49, 5.35], [6.25, 0.07, 9.87], [5.21, 6.97, 9.14], [6.91, 4.98, 5.4], [0.1, 7.94, 2.56], [8.46, 7.19, 3.84], [10.87, 0.48, 9.2], [3.6, 5.8, 4.96], [7.62, 7.09, 10.09], [1.45, 10.54, 7.92], [9.47, 10.27, 2.35], [7.04, 11.11, 1.36], [7.73, 4.27, 2.85], [7.71, 2.79, 0.08], [5.48, 3.67, 3.57], [2.28, 9.84, 1.71], [3.98, 1.45, 9.52], [0.67, 2.59, 4.19], [3.12, 2.79, 3.13], [10.0, 1.57, 0.13], [9.68, 4.05, 0.93], [3.26, 7.83, 7.62], [10.07, 7.09, 0.11], [10.57, 7.74, 5.13], [3.12, 3.4, 11.12], [0.92, 1.97, 6.84], [1.39, 0.91, 2.52], [7.09, 5.46, 8.03], [5.83, 10.4, 5.43], [4.54, 8.85, 0.83], [0.06, 9.22, 9.83], [6.28, 2.6, 9.08], [1.7, 5.55, 3.12], [6.2, 4.83, 10.45], [9.51, 0.64, 5.96], [1.63, 4.38, 5.85], [1.25, 5.14, 10.83], [4.33, 10.12, 3.26]], "Si": [[4.55, 11.0, 4.58], [0.34, 8.44, 4.04], [0.04, 10.26, 8.64], [7.28, 7.3, 2.74], [3.73, 9.07, 2.15], [6.56, 6.06, 9.44], [1.56, 2.52, 2.85], [4.34, 2.7, 4.16], [8.96, 7.92, 5.18], [1.53, 3.64, 11.27], [9.3, 3.01, 11.05], [6.1, 10.55, 7.02], [4.84, 7.8, 7.72], [8.02, 9.94, 1.78], [2.66, 6.58, 3.84], [0.59, 3.09, 5.79], [1.99, 0.04, 1.29], [6.57, 4.85, 3.81], [6.42, 3.23, 10.56], [3.88, 1.99, 11.07], [8.54, 7.39, 0.1], [11.29, 1.12, 10.62], [3.23, 4.65, 6.09], [9.29, 3.77, 2.55], [7.01, 6.12, 6.55], [9.07, 10.55, 6.55], [5.56, 1.13, 9.0]]}}, "density": {"method": "The volume that VASP's r²SCAN+rVV10 gave after the learned potential's quench.", "known_error": "It was 4% from the measured density (root mean square) in 45 oxide glasses and dense films.", "g_per_cm3": 2.5}, "thermal_conductivity": {"method": "Calculated by the harmonic theory of Allen and Feldman, in r²SCAN+rVV10 without spin, by our plane-wave PAW DFT code. That relaxed the cell's atoms again at its volume, to 0.003 eV/Å, and found its force constants by perturbation theory, at 500 eV and Γ. They were interpolated to 4×4×4 wavevectors, with the long-ranged forces of the Born charges. A mode's diffusivity sums its couplings to the others by the heat flux, and we gave that sum's delta function a Gaussian's standard deviation of 1.4 meV, which is four spacings of the lower half of the modes. The modes have Bose–Einstein statistics, and the structure is frozen at every temperature. Anharmonicity, the long free paths of sound waves, any electrons' heat and a film's interfaces are left out.", "known_error": "It usually reads low, and it failed its check on films. For about 55 bulk oxide glasses at room temperature, it gave a median 0.8 of the measured value, and 0.65 to 1.1 for eight in ten. About a quarter of those were measured as diffusivities, which we multiplied by our own heat capacities. For 19 oxide and nitride films the median was 0.8 too, but that range was 0.5 to 1.6, and it predicted the changes between one laboratory's films no better than assuming none. In–Zn and In–Ga–Zn oxides read 0.45 to 0.75, and no oxide of Hf or Zr could be checked. Other temperatures are nearly unchecked, and the cold values can be much lower still, as Si₃N₄'s was at 100 K.", "at_300_k_w_per_m_k": 0.779, "along_x_y_and_z_at_300_k_w_per_m_k": [0.741, 0.809, 0.787], "by_temperature_w_per_m_k": {"100 K": 0.417, "150 K": 0.561, "200 K": 0.659, "250 K": 0.727, "300 K": 0.779, "400 K": 0.849, "500 K": 0.894, "600 K": 0.923}}, "dielectric_response": {"method": "Perturbation theory in r²SCAN+rVV10 by our DFT code, on a shifted 2×2×2 mesh, with the ions' part from the harmonic modes at Γ. One soft mode can dominate that part in a cell.", "known_error": "These weren't themselves checked against measurements. In 356 oxide cells both constants were a median 2% above those of a method in VASP, whose static constant erred by about 25% against measured oxides. That one was 1.6 to 1.8 times too high for five of nine films with much La or Zr, and only 0.4 to 0.6 of the four highest measured constants, those of Nb₂O₅, SrTa₂O₆, LaLuO₃ and a bismuth borate.", "electronic_dielectric_constant": 2.4, "static_dielectric_constant": 5.9, "mean_born_charges_e": {"Ca": 2.32, "O": -1.68, "Si": 3.12}}, "run_times": ["r²SCAN+rVV10 relaxation, perturbation theory with a field and Allen–Feldman sums in our DFT code (101 atoms): 614 s on 16 vCPUs (AMD EPYC)."]}